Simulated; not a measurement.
{"material": "amorphous Si₀.₆Sn₀.₄O₂ on GaN", "family": "amorphous insulators on GaN and silicon carbide", "design": {"channel": "GaN", "host": "Si", "guest": "Sn", "share": 0.4, "nitrogen": 0}, "what": "one periodic stack of amorphous Si₀.₆Sn₀.₄O₂ and GaN(0001), with two interfaces", "formula": "Ga120Sn16H18N120O89Si24", "method": "Quenched from the melt with the learned potential PET-MAD, and partly relaxed in r²SCAN with the channel's inner planes held. The barriers use this stack's line-up, HSE06 edges for the channel, and dielectric-dependent PBE0 edges for the vibrating glass. The channel is two mirrored halves, whose backs are capped with hydrogen and face each other across a gap.", "check_against_measurements": {"summary": "Barriers for holes were compared with 18 photoemission values from three groups, mostly of simple oxides on GaN. A change of insulator within one group's values was 0.63 eV off, against 1.03 eV for predicting no change, but among the metal oxides alone it was hardly better than predicting no change. Barriers for electrons failed the same check (1.6 eV off, no better than no change), and oxynitrides, the interface's own dipole and the other properties are unchecked.", "properties": {"barrier for holes": {"bar": "missed, with an error in a change of 0.63 eV, where 0.5 was allowed and predicting no change gives 1.03", "least_change_taken_as_resolved": "0.65 eV"}}, "failed": {"barrier for electrons": "an error in a change of 1.63 eV, against a bar of 0.50 and 1.60 for predicting no change"}}, "known_limit": "Against 12 measured cases on GaN and SiC, ten of this method's conduction edges were within about 0.8 eV, as often high as low. MgO's was about 3 eV too low, and that of an oxide of Al and Ti 1.5 eV too high. So a change in the barrier for electrons between insulators was no better than predicting none.", "caveats": ["By our own rule, a cell is partly crystallised if its cations' strongest Bragg peak is over half a perfect crystal's. Glassy ones have 0.15 to 0.4 of it, and some lie between.", "The hybrid's gaps of these glasses can miss those of real films by about 2 eV either way. Silica's is 9.9 eV against a measured 8.9 (Afanas'ev and Stesmans, 2000), and MgO's barriers on GaN are 2.3 eV for holes and 0.1 for electrons, against a measured 1.2 and 2.8 (Supardan and colleagues, 2019)."], "against_photoemission": "This very pair wasn't compared. In the check's SiO₂ on GaN, the barrier for holes is within 0.1 eV of the median of 2 series of measurements (whose values span 1.2 eV). This design may miss by another amount.", "quench_ps": 13.8, "partly_crystallised": false, "strongest_bragg_peak_of_the_cations": 0.242, "barriers_ev": {"electrons": -0.097, "holes": 3.001}, "r2scan_gap_at_one_k_point_ev": 0.06, "largest_force_left_ev_angstrom": 0.093, "structure_from_learned_potential": {"lattice_angstrom": [[9.567, 5.524, 0.0], [-9.567, 5.524, 0.0], [0.0, 0.0, 47.312]], "sites_fractional": [["Ga", 0.0001, 0.5084, 0.593], ["Ga", 0.1655, 0.838, 0.5908], ["Ga", 0.0055, 0.0142, 0.5932], ["Ga", 0.1764, 0.3424, 0.5908], ["Ga", 0.3306, 0.6681, 0.5973], ["Ga", 0.3307, 0.1699, 0.5926], ["Ga", 0.5058, 0.5041, 0.5949], ["Ga", 0.6723, 0.847, 0.5955], ["Ga", 0.4941, 0.0011, 0.5959], ["Ga", 0.665, 0.3348, 0.5946], ["Ga", 0.8324, 0.676, 0.5906], ["Ga", 0.8386, 0.1752, 0.5946], ["N", 0.1668, 0.6706, 0.5797], ["N", 0.3329, 0.0027, 0.5781], ["N", 0.1688, 0.1717, 0.5774], ["N", 0.3443, 0.5121, 0.5797], ["N", 0.4981, 0.8355, 0.5821], ["N", 0.5007, 0.3354, 0.58], ["N", 0.6656, 0.6767, 0.5795], ["N", 0.8379, 0.011, 0.5792], ["N", 0.6661, 0.1658, 0.581], ["N", 0.8305, 0.5051, 0.5793], ["N", 0.0005, 0.8429, 0.5789], ["N", 0.0047, 0.343, 0.5794], ["Ga", 0.1674, 0.6667, 0.5386], ["Ga", 0.3342, 0.0007, 0.5381], ["Ga", 0.1669, 0.1665, 0.5375], ["Ga", 0.3361, 0.5029, 0.5389], ["Ga", 0.4994, 0.8334, 0.5402], ["Ga", 0.5002, 0.3336, 0.5389], ["Ga", 0.6653, 0.6682, 0.5386], ["Ga", 0.8337, 0.0014, 0.5386], ["Ga", 0.6662, 0.1655, 0.5395], ["Ga", 0.8325, 0.4999, 0.5384], ["Ga", 0.0004, 0.8353, 0.538], ["Ga", 0.0001, 0.334, 0.5385], ["N", 0.0, 0.5, 0.5246], ["N", 0.1667, 0.8333, 0.5246], ["N", 0.0, 0.0, 0.5246], ["N", 0.1667, 0.3333, 0.5246], ["N", 0.3333, 0.6667, 0.5246], ["N", 0.3333, 0.1667, 0.5246], ["N", 0.5, 0.5, 0.5246], ["N", 0.6667, 0.8333, 0.5246], ["N", 0.5, 0.0, 0.5246], ["N", 0.6667, 0.3333, 0.5246], ["N", 0.8333, 0.6667, 0.5246], ["N", 0.8333, 0.1667, 0.5246], ["Ga", 0.0, 0.5, 0.4832], ["Ga", 0.1667, 0.8333, 0.4832], ["Ga", 0.0, 0.0, 0.4832], ["Ga", 0.1667, 0.3333, 0.4832], ["Ga", 0.3333, 0.6667, 0.4832], ["Ga", 0.3333, 0.1667, 0.4832], ["Ga", 0.5, 0.5, 0.4832], ["Ga", 0.6667, 0.8333, 0.4832], ["Ga", 0.5, 0.0, 0.4832], ["Ga", 0.6667, 0.3333, 0.4832], ["Ga", 0.8333, 0.6667, 0.4832], ["Ga", 0.8333, 0.1667, 0.4832], ["N", 0.1667, 0.6667, 0.4697], ["N", 0.3333, 1.0, 0.4697], ["N", 0.1667, 0.1667, 0.4697], ["N", 0.3333, 0.5, 0.4697], ["N", 0.5, 0.8333, 0.4697], ["N", 0.5, 0.3333, 0.4697], ["N", 0.6667, 0.6667, 0.4697], ["N", 0.8333, 1.0, 0.4697], ["N", 0.6667, 0.1667, 0.4697], ["N", 0.8333, 0.5, 0.4697], ["N", 0.0, 0.8333, 0.4697], ["N", 1.0, 0.3333, 0.4697], ["Ga", 0.1667, 0.6667, 0.4284], ["Ga", 0.3333, 1.0, 0.4284], ["Ga", 0.1667, 0.1667, 0.4284], ["Ga", 0.3333, 0.5, 0.4284], ["Ga", 0.5, 0.8333, 0.4284], ["Ga", 0.5, 0.3333, 0.4284], ["Ga", 0.6667, 0.6667, 0.4284], ["Ga", 0.8333, 1.0, 0.4284], ["Ga", 0.6667, 0.1667, 0.4284], ["Ga", 0.8333, 0.5, 0.4284], ["Ga", 0.0, 0.8333, 0.4284], ["Ga", 1.0, 0.3333, 0.4284], ["N", 0.0, 0.5, 0.4148], ["N", 0.1667, 0.8333, 0.4148], ["N", 0.0, 0.0, 0.4148], ["N", 0.1667, 0.3333, 0.4148], ["N", 0.3333, 0.6667, 0.4148], ["N", 0.3333, 0.1667, 0.4148], ["N", 0.5, 0.5, 0.4148], ["N", 0.6667, 0.8333, 0.4148], ["N", 0.5, 0.0, 0.4148], ["N", 0.6667, 0.3333, 0.4148], ["N", 0.8333, 0.6667, 0.4148], ["N", 0.8333, 0.1667, 0.4148], ["Ga", 0.0, 0.5, 0.3735], ["Ga", 0.1667, 0.8333, 0.3735], ["Ga", 0.0, 0.0, 0.3735], ["Ga", 0.1667, 0.3333, 0.3735], ["Ga", 0.3333, 0.6667, 0.3735], ["Ga", 0.3333, 0.1667, 0.3735], ["Ga", 0.5, 0.5, 0.3735], ["Ga", 0.6667, 0.8333, 0.3735], ["Ga", 0.5, 0.0, 0.3735], ["Ga", 0.6667, 0.3333, 0.3735], ["Ga", 0.8333, 0.6667, 0.3735], ["Ga", 0.8333, 0.1667, 0.3735], ["N", 0.1667, 0.6667, 0.3599], ["N", 0.3333, 1.0, 0.3599], ["N", 0.1667, 0.1667, 0.3599], ["N", 0.3333, 0.5, 0.3599], ["N", 0.5, 0.8333, 0.3599], ["N", 0.5, 0.3333, 0.3599], ["N", 0.6667, 0.6667, 0.3599], ["N", 0.8333, 1.0, 0.3599], ["N", 0.6667, 0.1667, 0.3599], ["N", 0.8333, 0.5, 0.3599], ["N", 0.0, 0.8333, 0.3599], ["N", 1.0, 0.3333, 0.3599], ["H", 0.3333, 1.0, 0.3384], ["H", 0.1667, 0.1667, 0.3384], ["H", 0.3333, 0.5, 0.3384], ["H", 0.5, 0.8333, 0.3384], ["H", 0.6667, 0.6667, 0.3384], ["H", 0.6667, 0.1667, 0.3384], ["H", 0.8333, 0.5, 0.3384], ["H", 0.0, 0.8333, 0.3384], ["H", 1.0, 0.3333, 0.3384], ["Ga", 0.9837, 0.4917, 0.0017], ["Ga", 0.1648, 0.8289, 0.9967], ["Ga", 0.9967, 0.9987, 0.0012], ["Ga", 0.171, 0.3324, 0.0032], ["Ga", 0.3277, 0.6577, 0.9995], ["Ga", 0.3266, 0.1645, 0.0039], ["Ga", 0.5153, 0.4909, 0.0016], ["Ga", 0.6569, 0.8428, 0.9959], ["Ga", 0.5032, 0.0176, 0.998], ["Ga", 0.6671, 0.3333, 0.9964], ["Ga", 0.8339, 0.6713, 0.9994], ["Ga", 0.8387, 0.1768, 0.9967], ["N", 0.1594, 0.6593, 0.0122], ["N", 0.3281, 0.9939, 0.0131], ["N", 0.1597, 0.1634, 0.0161], ["N", 0.3434, 0.4966, 0.0138], ["N", 0.4888, 0.8355, 0.0118], ["N", 0.4972, 0.3225, 0.0166], ["N", 0.6649, 0.6766, 0.0116], ["N", 0.8268, 0.0015, 0.012], ["N", 0.6744, 0.1702, 0.0131], ["N", 0.8272, 0.5059, 0.0156], ["N", 0.003, 0.835, 0.0129], ["N", 0.004, 0.3341, 0.0143], ["Ga", 0.1654, 0.6659, 0.0538], ["Ga", 0.3329, 0.998, 0.0542], ["Ga", 0.1657, 0.166, 0.0561], ["Ga", 0.3354, 0.4997, 0.0549], ["Ga", 0.499, 0.8342, 0.0534], ["Ga", 0.5009, 0.3325, 0.0559], ["Ga", 0.667, 0.6693, 0.0536], ["Ga", 0.8314, 0.0004, 0.0535], ["Ga", 0.6683, 0.168, 0.0539], ["Ga", 0.8315, 0.5003, 0.0552], ["Ga", 0.0009, 0.8331, 0.0541], ["Ga", 0.9993, 0.3325, 0.055], ["N", 0.0, 0.5, 0.0684], ["N", 0.1667, 0.8333, 0.0684], ["N", 0.0, 0.0, 0.0684], ["N", 0.1667, 0.3333, 0.0684], ["N", 0.3333, 0.6667, 0.0684], ["N", 0.3333, 0.1667, 0.0684], ["N", 0.5, 0.5, 0.0684], ["N", 0.6667, 0.8333, 0.0684], ["N", 0.5, 0.0, 0.0684], ["N", 0.6667, 0.3333, 0.0684], ["N", 0.8333, 0.6667, 0.0684], ["N", 0.8333, 0.1667, 0.0684], ["Ga", 0.0, 0.5, 0.1098], ["Ga", 0.1667, 0.8333, 0.1098], ["Ga", 0.0, 0.0, 0.1098], ["Ga", 0.1667, 0.3333, 0.1098], ["Ga", 0.3333, 0.6667, 0.1098], ["Ga", 0.3333, 0.1667, 0.1098], ["Ga", 0.5, 0.5, 0.1098], ["Ga", 0.6667, 0.8333, 0.1098], ["Ga", 0.5, 0.0, 0.1098], ["Ga", 0.6667, 0.3333, 0.1098], ["Ga", 0.8333, 0.6667, 0.1098], ["Ga", 0.8333, 0.1667, 0.1098], ["N", 0.1667, 0.6667, 0.1233], ["N", 0.3333, 1.0, 0.1233], ["N", 0.1667, 0.1667, 0.1233], ["N", 0.3333, 0.5, 0.1233], ["N", 0.5, 0.8333, 0.1233], ["N", 0.5, 0.3333, 0.1233], ["N", 0.6667, 0.6667, 0.1233], ["N", 0.8333, 1.0, 0.1233], ["N", 0.6667, 0.1667, 0.1233], ["N", 0.8333, 0.5, 0.1233], ["N", 0.0, 0.8333, 0.1233], ["N", 1.0, 0.3333, 0.1233], ["Ga", 0.1667, 0.6667, 0.1647], ["Ga", 0.3333, 1.0, 0.1647], ["Ga", 0.1667, 0.1667, 0.1647], ["Ga", 0.3333, 0.5, 0.1647], ["Ga", 0.5, 0.8333, 0.1647], ["Ga", 0.5, 0.3333, 0.1647], ["Ga", 0.6667, 0.6667, 0.1647], ["Ga", 0.8333, 1.0, 0.1647], ["Ga", 0.6667, 0.1667, 0.1647], ["Ga", 0.8333, 0.5, 0.1647], ["Ga", 0.0, 0.8333, 0.1647], ["Ga", 1.0, 0.3333, 0.1647], ["N", 0.0, 0.5, 0.1782], ["N", 0.1667, 0.8333, 0.1782], ["N", 0.0, 0.0, 0.1782], ["N", 0.1667, 0.3333, 0.1782], ["N", 0.3333, 0.6667, 0.1782], ["N", 0.3333, 0.1667, 0.1782], ["N", 0.5, 0.5, 0.1782], ["N", 0.6667, 0.8333, 0.1782], ["N", 0.5, 0.0, 0.1782], ["N", 0.6667, 0.3333, 0.1782], ["N", 0.8333, 0.6667, 0.1782], ["N", 0.8333, 0.1667, 0.1782], ["Ga", 0.0, 0.5, 0.2196], ["Ga", 0.1667, 0.8333, 0.2196], ["Ga", 0.0, 0.0, 0.2196], ["Ga", 0.1667, 0.3333, 0.2196], ["Ga", 0.3333, 0.6667, 0.2196], ["Ga", 0.3333, 0.1667, 0.2196], ["Ga", 0.5, 0.5, 0.2196], ["Ga", 0.6667, 0.8333, 0.2196], ["Ga", 0.5, 0.0, 0.2196], ["Ga", 0.6667, 0.3333, 0.2196], ["Ga", 0.8333, 0.6667, 0.2196], ["Ga", 0.8333, 0.1667, 0.2196], ["N", 0.1667, 0.6667, 0.2331], ["N", 0.3333, 1.0, 0.2331], ["N", 0.1667, 0.1667, 0.2331], ["N", 0.3333, 0.5, 0.2331], ["N", 0.5, 0.8333, 0.2331], ["N", 0.5, 0.3333, 0.2331], ["N", 0.6667, 0.6667, 0.2331], ["N", 0.8333, 1.0, 0.2331], ["N", 0.6667, 0.1667, 0.2331], ["N", 0.8333, 0.5, 0.2331], ["N", 0.0, 0.8333, 0.2331], ["N", 1.0, 0.3333, 0.2331], ["H", 0.3333, 1.0, 0.2547], ["H", 0.1667, 0.1667, 0.2547], ["H", 0.3333, 0.5, 0.2547], ["H", 0.5, 0.8333, 0.2547], ["H", 0.6667, 0.6667, 0.2547], ["H", 0.6667, 0.1667, 0.2547], ["H", 0.8333, 0.5, 0.2547], ["H", 0.0, 0.8333, 0.2547], ["H", 1.0, 0.3333, 0.2547], ["O", 0.8361, 0.7132, 0.6293], ["O", 0.474, 0.428, 0.8815], ["O", 0.2644, 0.9864, 0.6752], ["Si", 0.3192, 0.2982, 0.7061], ["O", 0.4472, 0.607, 0.7441], ["O", 0.4477, 0.4377, 0.6947], ["O", 0.5786, 0.2609, 0.8055], ["O", 0.7638, 0.4019, 0.7285], ["Sn", 0.8827, 0.3592, 0.9313], ["O", 0.393, 0.3363, 0.7781], ["O", 0.0903, 0.4598, 0.9272], ["O", 0.4429, 0.6366, 0.8635], ["Si", 0.5474, 0.8725, 0.9293], ["O", 0.2099, 0.2305, 0.872], ["Sn", 0.3077, 0.4509, 0.7684], ["O", 0.8011, 0.846, 0.7824], ["O", 0.9137, 0.097, 0.6815], ["O", 0.3426, 0.0271, 0.9283], ["O", 0.713, 0.6951, 0.8738], ["O", 0.1882, 0.8153, 0.8988], ["O", 0.8342, 0.2487, 0.7857], ["O", 0.7485, 0.4799, 0.8573], ["O", 0.3086, 0.1301, 0.6298], ["O", 0.9533, 0.1085, 0.8017], ["O", 0.3006, 0.5858, 0.9641], ["Sn", 0.874, 0.2109, 0.8596], ["O", 0.7916, 0.556, 0.6699], ["Si", 0.4174, 0.1656, 0.9468], ["O", 0.8571, 0.3849, 0.9726], ["O", 0.1551, 0.8468, 0.6305], ["O", 0.0004, 0.0244, 0.9634], ["Si", 0.81, 0.648, 0.8565], ["O", 0.8421, 0.6822, 0.9609], ["O", 0.3795, 0.8116, 0.9323], ["O", 0.6875, 0.1325, 0.8404], ["O", 0.6953, 0.316, 0.6319], ["O", 0.4346, 0.9778, 0.6328], ["Sn", 0.1486, 0.7914, 0.7543], ["Si", 0.8443, 0.36, 0.6452], ["O", 0.3918, 0.8618, 0.8452], ["Si", 0.0999, 0.8543, 0.8765], ["O", 0.1687, 0.8068, 0.9585], ["O", 0.6025, 0.0127, 0.9097], ["Si", 0.2327, 0.5972, 0.6669], ["O", 0.953, 0.6692, 0.7562], ["O", 0.6873, 0.5656, 0.7785], ["O", 0.5715, 0.4982, 0.6307], ["Sn", 0.537, 0.0011, 0.8699], ["O", 0.2241, 0.3418, 0.6268], ["Si", 0.5978, 0.7412, 0.8781], ["O", 0.3098, 0.1837, 0.9666], ["O", 0.5341, 0.1555, 0.9676], ["Sn", 0.7669, 0.5726, 0.7406], ["O", 0.1838, 0.945, 0.7293], ["Si", 0.0698, 0.1118, 0.8859], ["O", 0.8781, 0.1785, 0.9557], ["O", 0.5887, 0.8961, 0.7326], ["Sn", 0.304, 0.4109, 0.8492], ["Si", 0.22, 0.4609, 0.9427], ["O", 0.4302, 0.9856, 0.7113], ["O", 0.0046, 0.0531, 0.6316], ["Sn", 0.4753, 0.7566, 0.8269], ["O", 0.7075, 0.9096, 0.6319], ["Si", 0.9493, 0.9903, 0.7804], ["O", 0.9545, 0.71, 0.8735], ["Si", 0.4322, 0.2621, 0.8025], ["O", 0.1135, 0.365, 0.7802], ["Si", 0.7246, 0.5435, 0.9454], ["O", 0.703, 0.1509, 0.7106], ["O", 0.4474, 0.3537, 0.8312], ["Sn", 0.448, 0.7767, 0.7613], ["Si", 0.5733, 0.0353, 0.7278], ["O", 0.7007, 0.6823, 0.7215], ["Si", 0.3108, 0.0261, 0.7073], ["O", 0.1452, 0.311, 0.9627], ["O", 0.978, 0.0495, 0.7485], ["O", 0.6609, 0.7071, 0.6677], ["O", 0.964, 0.5159, 0.6322], ["O", 0.3529, 0.6309, 0.7936], ["Si", 0.7298, 0.6968, 0.7993], ["O", 0.1365, 0.4288, 0.6732], ["O", 0.3299, 0.442, 0.9233], ["Sn", 0.9987, 0.7026, 0.6592], ["O", 0.6364, 0.8827, 0.8597], ["Si", 0.262, 0.8592, 0.93], ["O", 0.0018, 0.3313, 0.8307], ["O", 0.5502, 0.0889, 0.7582], ["O", 0.374, 0.6648, 0.687], ["O", 0.9567, 0.3174, 0.7263], ["O", 0.3738, 0.1918, 0.7138], ["Sn", 0.8494, 0.9117, 0.6577], ["Si", 0.6999, 0.6003, 0.6503], ["Sn", 0.0726, 0.2452, 0.6531], ["O", 0.5537, 0.9085, 0.7953], ["O", 0.8558, 0.3596, 0.6788], ["O", 0.2669, 0.7171, 0.7442], ["O", 0.0756, 0.9716, 0.8919], ["Si", 0.822, 0.3148, 0.7114], ["O", 0.4773, 0.1418, 0.8739], ["Si", 0.1843, 0.9476, 0.8113], ["O", 0.1562, 0.9089, 0.8446], ["Sn", 0.0229, 0.1862, 0.7183], ["O", 0.83, 0.281, 0.8931], ["O", 0.967, 0.8488, 0.6772], ["Sn", 0.5606, 0.3295, 0.8611], ["Sn", 0.6388, 0.1238, 0.7956], ["O", 0.1391, 0.6693, 0.6778], ["O", 0.6195, 0.8946, 0.9603], ["O", 0.2794, 0.635, 0.634], ["O", 0.9299, 0.0747, 0.8681], ["Si", 0.4668, 0.4312, 0.9156], ["O", 0.8933, 0.2475, 0.6329], ["O", 0.3133, 0.1051, 0.8091], ["Sn", 0.5242, 0.639, 0.7018], ["O", 0.6227, 0.4478, 0.9724], ["O", 0.7819, 0.4645, 0.9255], ["Si", 0.3019, 0.9921, 0.6423], ["O", 0.6078, 0.5625, 0.9281], ["O", 0.2337, 0.3239, 0.7329], ["Si", 0.978, 0.2667, 0.7984], ["O", 0.5754, 0.7647, 0.9108], ["O", 0.5934, 0.6763, 0.8155], ["O", 0.1737, 0.208, 0.6878], ["O", 0.2183, 0.8431, 0.7937], ["O", 0.0468, 0.1719, 0.916], ["O", 0.8363, 0.7041, 0.8243], ["O", 0.4746, 0.2945, 0.9249], ["Si", 0.0133, 0.158, 0.9487], ["O", 0.0612, 0.951, 0.7932]]}, "structure_after_r2scan": {"lattice_angstrom": [[9.567, 5.524, 0.0], [-9.567, 5.524, 0.0], [0.0, 0.0, 47.312]], "sites_fractional": [["Ga", 0.9997, 0.5055, 0.593], ["Ga", 0.1649, 0.8351, 0.5907], ["Ga", 0.0044, 0.0106, 0.5925], ["Ga", 0.1761, 0.3402, 0.5906], ["Ga", 0.3298, 0.665, 0.5967], ["Ga", 0.3308, 0.1667, 0.5928], ["Ga", 0.5067, 0.501, 0.5947], ["Ga", 0.6716, 0.8433, 0.5946], ["Ga", 0.4941, 0.998, 0.5952], ["Ga", 0.6655, 0.3317, 0.5943], ["Ga", 0.8321, 0.6722, 0.5905], ["Ga", 0.8385, 0.1728, 0.5936], ["N", 0.1663, 0.6681, 0.5798], ["N", 0.3322, 1.0, 0.5781], ["N", 0.1692, 0.1689, 0.5776], ["N", 0.3442, 0.5089, 0.5799], ["N", 0.4975, 0.8324, 0.5818], ["N", 0.5005, 0.332, 0.5801], ["N", 0.6659, 0.6734, 0.5796], ["N", 0.8373, 0.0084, 0.579], ["N", 0.6658, 0.1631, 0.5807], ["N", 0.8308, 0.5023, 0.5794], ["N", 0.9997, 0.8398, 0.5791], ["N", 0.005, 0.341, 0.5795], ["Ga", 0.1672, 0.6664, 0.5384], ["Ga", 0.334, 0.0005, 0.5378], ["Ga", 0.167, 0.1664, 0.5374], ["Ga", 0.3362, 0.5025, 0.5387], ["Ga", 0.4992, 0.8329, 0.5398], ["Ga", 0.5001, 0.3331, 0.5388], ["Ga", 0.6655, 0.6677, 0.5385], ["Ga", 0.8335, 0.0011, 0.5382], ["Ga", 0.6661, 0.1653, 0.5391], ["Ga", 0.8326, 0.4996, 0.5382], ["Ga", 0.0002, 0.8349, 0.5378], ["Ga", 0.0004, 0.3341, 0.5382], ["N", 0.0, 0.5, 0.5246], ["N", 0.1667, 0.8333, 0.5246], ["N", 0.0, 0.0, 0.5246], ["N", 0.1667, 0.3333, 0.5246], ["N", 0.3333, 0.6667, 0.5246], ["N", 0.3333, 0.1667, 0.5246], ["N", 0.5, 0.5, 0.5246], ["N", 0.6667, 0.8333, 0.5246], ["N", 0.5, 0.0, 0.5246], ["N", 0.6667, 0.3333, 0.5246], ["N", 0.8333, 0.6667, 0.5246], ["N", 0.8333, 0.1667, 0.5246], ["Ga", 0.0, 0.5, 0.4832], ["Ga", 0.1667, 0.8333, 0.4832], ["Ga", 0.0, 0.0, 0.4832], ["Ga", 0.1667, 0.3333, 0.4832], ["Ga", 0.3333, 0.6667, 0.4832], ["Ga", 0.3333, 0.1667, 0.4832], ["Ga", 0.5, 0.5, 0.4832], ["Ga", 0.6667, 0.8333, 0.4832], ["Ga", 0.5, 0.0, 0.4832], ["Ga", 0.6667, 0.3333, 0.4832], ["Ga", 0.8333, 0.6667, 0.4832], ["Ga", 0.8333, 0.1667, 0.4832], ["N", 0.1667, 0.6667, 0.4697], ["N", 0.3333, 1.0, 0.4697], ["N", 0.1667, 0.1667, 0.4697], ["N", 0.3333, 0.5, 0.4697], ["N", 0.5, 0.8333, 0.4697], ["N", 0.5, 0.3333, 0.4697], ["N", 0.6667, 0.6667, 0.4697], ["N", 0.8333, 1.0, 0.4697], ["N", 0.6667, 0.1667, 0.4697], ["N", 0.8333, 0.5, 0.4697], ["N", 0.0, 0.8333, 0.4697], ["N", 1.0, 0.3333, 0.4697], ["Ga", 0.1667, 0.6667, 0.4284], ["Ga", 0.3333, 1.0, 0.4284], ["Ga", 0.1667, 0.1667, 0.4284], ["Ga", 0.3333, 0.5, 0.4284], ["Ga", 0.5, 0.8333, 0.4284], ["Ga", 0.5, 0.3333, 0.4284], ["Ga", 0.6667, 0.6667, 0.4284], ["Ga", 0.8333, 1.0, 0.4284], ["Ga", 0.6667, 0.1667, 0.4284], ["Ga", 0.8333, 0.5, 0.4284], ["Ga", 0.0, 0.8333, 0.4284], ["Ga", 1.0, 0.3333, 0.4284], ["N", 0.0, 0.5, 0.4148], ["N", 0.1667, 0.8333, 0.4148], ["N", 0.0, 0.0, 0.4148], ["N", 0.1667, 0.3333, 0.4148], ["N", 0.3333, 0.6667, 0.4148], ["N", 0.3333, 0.1667, 0.4148], ["N", 0.5, 0.5, 0.4148], ["N", 0.6667, 0.8333, 0.4148], ["N", 0.5, 0.0, 0.4148], ["N", 0.6667, 0.3333, 0.4148], ["N", 0.8333, 0.6667, 0.4148], ["N", 0.8333, 0.1667, 0.4148], ["Ga", 0.0, 0.5, 0.3735], ["Ga", 0.1667, 0.8333, 0.3735], ["Ga", 0.0, 0.0, 0.3735], ["Ga", 0.1667, 0.3333, 0.3735], ["Ga", 0.3333, 0.6667, 0.3735], ["Ga", 0.3333, 0.1667, 0.3735], ["Ga", 0.5, 0.5, 0.3735], ["Ga", 0.6667, 0.8333, 0.3735], ["Ga", 0.5, 0.0, 0.3735], ["Ga", 0.6667, 0.3333, 0.3735], ["Ga", 0.8333, 0.6667, 0.3735], ["Ga", 0.8333, 0.1667, 0.3735], ["N", 0.1667, 0.6667, 0.3599], ["N", 0.3333, 1.0, 0.3599], ["N", 0.1667, 0.1667, 0.3599], ["N", 0.3333, 0.5, 0.3599], ["N", 0.5, 0.8333, 0.3599], ["N", 0.5, 0.3333, 0.3599], ["N", 0.6667, 0.6667, 0.3599], ["N", 0.8333, 1.0, 0.3599], ["N", 0.6667, 0.1667, 0.3599], ["N", 0.8333, 0.5, 0.3599], ["N", 0.0, 0.8333, 0.3599], ["N", 1.0, 0.3333, 0.3599], ["H", 0.3333, 1.0, 0.3384], ["H", 0.1667, 0.1667, 0.3384], ["H", 0.3333, 0.5, 0.3384], ["H", 0.5, 0.8333, 0.3384], ["H", 0.6667, 0.6667, 0.3384], ["H", 0.6667, 0.1667, 0.3384], ["H", 0.8333, 0.5, 0.3384], ["H", 0.0, 0.8333, 0.3384], ["H", 1.0, 0.3333, 0.3384], ["Ga", 0.9922, 0.4931, 0.002], ["Ga", 0.1682, 0.8265, 0.9968], ["Ga", 0.9976, 0.9956, 0.0015], ["Ga", 0.1704, 0.3289, 0.0037], ["Ga", 0.331, 0.6542, 0.9982], ["Ga", 0.328, 0.1605, 0.0034], ["Ga", 0.5123, 0.4914, 0.0034], ["Ga", 0.6588, 0.8378, 0.9953], ["Ga", 0.5009, 0.0093, 0.9984], ["Ga", 0.673, 0.3406, 0.0005], ["Ga", 0.8371, 0.6688, 0.9992], ["Ga", 0.8402, 0.1744, 0.997], ["N", 0.1661, 0.6587, 0.012], ["N", 0.3292, 0.9918, 0.0136], ["N", 0.1624, 0.1614, 0.0157], ["N", 0.3415, 0.4944, 0.0139], ["N", 0.4923, 0.8324, 0.0109], ["N", 0.4973, 0.3229, 0.0164], ["N", 0.6673, 0.6729, 0.0113], ["N", 0.8269, 0.9989, 0.0116], ["N", 0.6744, 0.1714, 0.0122], ["N", 0.8345, 0.5061, 0.016], ["N", 0.0052, 0.8324, 0.0127], ["N", 0.0046, 0.3306, 0.0144], ["Ga", 0.1667, 0.6662, 0.054], ["Ga", 0.3325, 0.9976, 0.0546], ["Ga", 0.166, 0.1657, 0.0561], ["Ga", 0.3345, 0.4998, 0.0553], ["Ga", 0.499, 0.8334, 0.0533], ["Ga", 0.4998, 0.3318, 0.0564], ["Ga", 0.6679, 0.6693, 0.0541], ["Ga", 0.8314, 0.0, 0.0536], ["Ga", 0.6682, 0.1676, 0.0541], ["Ga", 0.8331, 0.501, 0.0558], ["Ga", 0.0015, 0.8328, 0.0542], ["Ga", 0.9993, 0.3322, 0.0553], ["N", 0.0, 0.5, 0.0684], ["N", 0.1667, 0.8333, 0.0684], ["N", 0.0, 0.0, 0.0684], ["N", 0.1667, 0.3333, 0.0684], ["N", 0.3333, 0.6667, 0.0684], ["N", 0.3333, 0.1667, 0.0684], ["N", 0.5, 0.5, 0.0684], ["N", 0.6667, 0.8333, 0.0684], ["N", 0.5, 0.0, 0.0684], ["N", 0.6667, 0.3333, 0.0684], ["N", 0.8333, 0.6667, 0.0684], ["N", 0.8333, 0.1667, 0.0684], ["Ga", 0.0, 0.5, 0.1098], ["Ga", 0.1667, 0.8333, 0.1098], ["Ga", 0.0, 0.0, 0.1098], ["Ga", 0.1667, 0.3333, 0.1098], ["Ga", 0.3333, 0.6667, 0.1098], ["Ga", 0.3333, 0.1667, 0.1098], ["Ga", 0.5, 0.5, 0.1098], ["Ga", 0.6667, 0.8333, 0.1098], ["Ga", 0.5, 0.0, 0.1098], ["Ga", 0.6667, 0.3333, 0.1098], ["Ga", 0.8333, 0.6667, 0.1098], ["Ga", 0.8333, 0.1667, 0.1098], ["N", 0.1667, 0.6667, 0.1233], ["N", 0.3333, 1.0, 0.1233], ["N", 0.1667, 0.1667, 0.1233], ["N", 0.3333, 0.5, 0.1233], ["N", 0.5, 0.8333, 0.1233], ["N", 0.5, 0.3333, 0.1233], ["N", 0.6667, 0.6667, 0.1233], ["N", 0.8333, 1.0, 0.1233], ["N", 0.6667, 0.1667, 0.1233], ["N", 0.8333, 0.5, 0.1233], ["N", 0.0, 0.8333, 0.1233], ["N", 1.0, 0.3333, 0.1233], ["Ga", 0.1667, 0.6667, 0.1647], ["Ga", 0.3333, 1.0, 0.1647], ["Ga", 0.1667, 0.1667, 0.1647], ["Ga", 0.3333, 0.5, 0.1647], ["Ga", 0.5, 0.8333, 0.1647], ["Ga", 0.5, 0.3333, 0.1647], ["Ga", 0.6667, 0.6667, 0.1647], ["Ga", 0.8333, 1.0, 0.1647], ["Ga", 0.6667, 0.1667, 0.1647], ["Ga", 0.8333, 0.5, 0.1647], ["Ga", 0.0, 0.8333, 0.1647], ["Ga", 1.0, 0.3333, 0.1647], ["N", 0.0, 0.5, 0.1782], ["N", 0.1667, 0.8333, 0.1782], ["N", 0.0, 0.0, 0.1782], ["N", 0.1667, 0.3333, 0.1782], ["N", 0.3333, 0.6667, 0.1782], ["N", 0.3333, 0.1667, 0.1782], ["N", 0.5, 0.5, 0.1782], ["N", 0.6667, 0.8333, 0.1782], ["N", 0.5, 0.0, 0.1782], ["N", 0.6667, 0.3333, 0.1782], ["N", 0.8333, 0.6667, 0.1782], ["N", 0.8333, 0.1667, 0.1782], ["Ga", 0.0, 0.5, 0.2196], ["Ga", 0.1667, 0.8333, 0.2196], ["Ga", 0.0, 0.0, 0.2196], ["Ga", 0.1667, 0.3333, 0.2196], ["Ga", 0.3333, 0.6667, 0.2196], ["Ga", 0.3333, 0.1667, 0.2196], ["Ga", 0.5, 0.5, 0.2196], ["Ga", 0.6667, 0.8333, 0.2196], ["Ga", 0.5, 0.0, 0.2196], ["Ga", 0.6667, 0.3333, 0.2196], ["Ga", 0.8333, 0.6667, 0.2196], ["Ga", 0.8333, 0.1667, 0.2196], ["N", 0.1667, 0.6667, 0.2331], ["N", 0.3333, 1.0, 0.2331], ["N", 0.1667, 0.1667, 0.2331], ["N", 0.3333, 0.5, 0.2331], ["N", 0.5, 0.8333, 0.2331], ["N", 0.5, 0.3333, 0.2331], ["N", 0.6667, 0.6667, 0.2331], ["N", 0.8333, 1.0, 0.2331], ["N", 0.6667, 0.1667, 0.2331], ["N", 0.8333, 0.5, 0.2331], ["N", 0.0, 0.8333, 0.2331], ["N", 1.0, 0.3333, 0.2331], ["H", 0.3333, 1.0, 0.2547], ["H", 0.1667, 0.1667, 0.2547], ["H", 0.3333, 0.5, 0.2547], ["H", 0.5, 0.8333, 0.2547], ["H", 0.6667, 0.6667, 0.2547], ["H", 0.6667, 0.1667, 0.2547], ["H", 0.8333, 0.5, 0.2547], ["H", 0.0, 0.8333, 0.2547], ["H", 1.0, 0.3333, 0.2547], ["O", 0.8369, 0.7015, 0.63], ["O", 0.4742, 0.3807, 0.8832], ["O", 0.269, 0.9756, 0.6757], ["Si", 0.3153, 0.2857, 0.7049], ["O", 0.4289, 0.586, 0.7431], ["O", 0.436, 0.4277, 0.6926], ["O", 0.5489, 0.2226, 0.8111], ["O", 0.7628, 0.3816, 0.7289], ["Sn", 0.9067, 0.3669, 0.9307], ["O", 0.3968, 0.3246, 0.7783], ["O", 0.1126, 0.448, 0.9229], ["O", 0.4223, 0.5861, 0.8613], ["Si", 0.5451, 0.8466, 0.9276], ["O", 0.179, 0.1779, 0.8682], ["Sn", 0.2995, 0.4278, 0.7678], ["O", 0.7798, 0.8148, 0.7807], ["O", 0.9089, 0.0823, 0.6814], ["O", 0.3218, 0.0064, 0.9237], ["O", 0.6907, 0.6478, 0.8719], ["O", 0.1704, 0.7815, 0.8982], ["O", 0.832, 0.234, 0.7911], ["O", 0.7371, 0.4443, 0.8527], ["O", 0.3087, 0.1225, 0.6301], ["O", 0.9303, 0.0705, 0.8021], ["O", 0.3185, 0.5784, 0.9621], ["Sn", 0.8633, 0.1837, 0.8623], ["O", 0.7888, 0.5474, 0.6718], ["Si", 0.4123, 0.1292, 0.946], ["O", 0.89, 0.4054, 0.9703], ["O", 0.154, 0.8394, 0.6306], ["O", 0.0006, 0.0164, 0.9634], ["Si", 0.7952, 0.6118, 0.8541], ["O", 0.8473, 0.675, 0.9606], ["O", 0.3799, 0.8013, 0.9278], ["O", 0.677, 0.1005, 0.842], ["O", 0.6962, 0.3105, 0.6316], ["O", 0.4338, 0.971, 0.6322], ["Sn", 0.1437, 0.7901, 0.7535], ["Si", 0.8437, 0.3511, 0.6452], ["O", 0.3719, 0.8155, 0.8457], ["Si", 0.0825, 0.8202, 0.876], ["O", 0.177, 0.7942, 0.9585], ["O", 0.6134, 0.9839, 0.9061], ["Si", 0.2301, 0.5886, 0.6664], ["O", 0.9552, 0.6695, 0.7444], ["O", 0.693, 0.5393, 0.7758], ["O", 0.5721, 0.492, 0.6306], ["Sn", 0.5181, 0.9586, 0.8695], ["O", 0.2214, 0.3307, 0.6267], ["Si", 0.5814, 0.6997, 0.8766], ["O", 0.3131, 0.1613, 0.9655], ["O", 0.5149, 0.0906, 0.9632], ["Sn", 0.7608, 0.5536, 0.7363], ["O", 0.197, 0.9552, 0.7308], ["Si", 0.044, 0.0711, 0.8872], ["O", 0.884, 0.1773, 0.9549], ["O", 0.5829, 0.882, 0.7348], ["Sn", 0.3122, 0.3742, 0.8619], ["Si", 0.2353, 0.449, 0.9416], ["O", 0.4368, 0.982, 0.7125], ["O", 0.0035, 0.045, 0.6314], ["Sn", 0.4616, 0.7233, 0.8245], ["O", 0.7076, 0.8969, 0.6316], ["Si", 0.9288, 0.9579, 0.7795], ["O", 0.9402, 0.6756, 0.8706], ["Si", 0.4087, 0.238, 0.8037], ["O", 0.1102, 0.3258, 0.7831], ["Si", 0.739, 0.531, 0.9455], ["O", 0.7097, 0.1334, 0.7124], ["O", 0.4212, 0.3269, 0.833], ["Sn", 0.4317, 0.7545, 0.7605], ["Si", 0.5762, 0.0253, 0.7297], ["O", 0.6849, 0.6652, 0.7225], ["Si", 0.3193, 0.0236, 0.7073], ["O", 0.1518, 0.303, 0.9621], ["O", 0.963, 0.0249, 0.7483], ["O", 0.6597, 0.6976, 0.6679], ["O", 0.9624, 0.5088, 0.6327], ["O", 0.3307, 0.6038, 0.7926], ["Si", 0.7136, 0.6635, 0.7966], ["O", 0.1367, 0.4199, 0.6727], ["O", 0.3383, 0.4136, 0.9219], ["Sn", 0.9974, 0.6937, 0.6594], ["O", 0.6146, 0.8325, 0.8564], ["Si", 0.2554, 0.8403, 0.9285], ["O", 0.0074, 0.2935, 0.8343], ["O", 0.5572, 0.0866, 0.7599], ["O", 0.3732, 0.6614, 0.6862], ["O", 0.9623, 0.3032, 0.726], ["O", 0.3844, 0.1909, 0.7115], ["Sn", 0.8495, 0.9006, 0.6571], ["Si", 0.6988, 0.5899, 0.6508], ["Sn", 0.0684, 0.2352, 0.6529], ["O", 0.5385, 0.8849, 0.7955], ["O", 0.8518, 0.3431, 0.6789], ["O", 0.2565, 0.7094, 0.7432], ["O", 0.0499, 0.9313, 0.892], ["Si", 0.8253, 0.2989, 0.7116], ["O", 0.4576, 0.1002, 0.8713], ["Si", 0.1644, 0.9222, 0.8112], ["O", 0.1418, 0.884, 0.8445], ["Sn", 0.0177, 0.1631, 0.718], ["O", 0.8381, 0.2778, 0.8934], ["O", 0.9697, 0.8426, 0.6771], ["Sn", 0.556, 0.285, 0.8568], ["Sn", 0.6339, 0.1014, 0.7975], ["O", 0.1372, 0.6599, 0.6777], ["O", 0.6208, 0.8624, 0.9574], ["O", 0.2758, 0.6247, 0.6334], ["O", 0.8999, 0.0337, 0.8712], ["Si", 0.4798, 0.4007, 0.9179], ["O", 0.8939, 0.2403, 0.6326], ["O", 0.2794, 0.086, 0.8081], ["Sn", 0.5172, 0.6271, 0.7007], ["O", 0.6359, 0.4291, 0.9711], ["O", 0.805, 0.4692, 0.923], ["Si", 0.3012, 0.9835, 0.6424], ["O", 0.6159, 0.5414, 0.9276], ["O", 0.2284, 0.3009, 0.7329], ["Si", 0.973, 0.2349, 0.8014], ["O", 0.5525, 0.7253, 0.9083], ["O", 0.5679, 0.6322, 0.8108], ["O", 0.1694, 0.1931, 0.6872], ["O", 0.2114, 0.828, 0.7933], ["O", 0.0498, 0.1549, 0.9157], ["O", 0.8171, 0.6752, 0.8227], ["O", 0.4933, 0.2679, 0.9263], ["Si", 0.0155, 0.1506, 0.9488], ["O", 0.0369, 0.9111, 0.7918]]}, "definitions": "The barrier for holes is the channel's valence edge less the insulator's, and that for electrons is the insulator's conduction edge less the channel's. By our own rule, the glass's valence edge passes over one filled level for every 20 anions, which in oxides usually puts it 0.2 to 0.7 eV under the highest, and with nitrogen can put it further. Its conduction edge passes over up to as many empty levels that are spread over fewer than ten atoms.", "run_times": ["r²SCAN and HSE06 on the channel's crystal (4 atoms): 11 s on 16 vCPUs (Intel Xeon).", "melt, quench and vibrations of the glass with PET-MAD, 6 runs (114 atoms): 1,793 to 2,736 s each on 4 vCPUs (AMD EPYC).", "r²SCAN relaxation of the glass in the DFT code, 6 runs (114 atoms): 236 to 503 s each on 16 vCPUs (AMD EPYC).", "levels of the glass in the DFT code, once with HSE06 and twice with dielectric-dependent PBE0, 6 runs (114 atoms): 287 to 449 s each on 16 vCPUs (AMD EPYC).", "melt and quench of the insulator on the channel with PET-MAD, 10 runs (297 atoms): 664 to 1,768 s each on 16 vCPUs (AMD EPYC, Intel Xeon).", "r²SCAN relaxation of the stack in the DFT code, 10 runs (387 atoms): 360 to 1,059 s each on 16 vCPUs (AMD EPYC, Intel Xeon)."]}